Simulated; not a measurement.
{"formula": "SrAu2InGa", "space_group": "P4/nmm", "property": "optical response and colour of a metal", "method": {"name": "r²SCAN", "program": "dft", "known_error": "In our tests on 21 metals, its reflectance near 633 nm missed the measured one by 4 percentage points in the median, but by 19 to 28 in copper, TiN and AuAl₂, and in an earlier test by 38 in VN."}, "notes": ["The spectrum is that of independent particles, without local fields or spin–orbit coupling. The free electrons' damping isn't calculated, but taken as 0.1 eV. The transitions between bands are smeared by 0.1 eV, and their lifetimes, which would smooth peaks and dips, are left out.", "A reflectance is a flat surface's at normal incidence, and the colour is that of its mirror reflection in daylight. They and ε are means over polarisations. The film is free-standing and has that mean ε, and the sunlight is AM1.5G. The sphere is far smaller than the wavelength, and a value for a range is a mean over photon energy.", "r²SCAN puts the filled d bands of Au too high, so any transitions from them begin too low, in a true metal by some tenths of an eV.", "The lowest plasmon is taken as the first energy at which ε₁ rises through zero with an ε₂ under 2, or under 5 if that zero is sharp. The strongest peak of energy loss can lie far higher. Over 8 eV ε₁ often grazes zero, so the plasmon can be many eV wide, and another zero could have counted. Its energy hasn't been tested against measurement."], "values": {"unscreened_plasma_energy_of_free_electrons_eV": 5.07, "least_unscreened_plasma_energy_over_polarisations_eV": 3.33, "polarisation_of_plasmon_and_onset": "across c", "lowest_plasmon_eV": 11.05, "interband_onset_eV": null, "reflectance_percent": {"450 nm": 66, "550 nm": 71, "633 nm": 72, "650 nm": 73}, "permittivity_at_633_nm": {"ε1": -15, "ε2": 15}, "interband_ε2": {"0.5 eV": 98, "0.75 eV": 49, "1 eV": 37, "1.25 eV": 35, "1.5 eV": 27, "2 eV": 14, "3 eV": 5.1, "5 eV": 5.7}, "plasmonic_quality_−ε1/ε2_at_633_nm": 0.98, "colour_CIELAB": {"L*": 87, "a*": -1, "b*": 4, "C*": 4}, "sunlight_absorbed_by_an_opaque_piece_percent": 29, "daylight_through_a_10_nm_film_percent": 30, "width_of_hyperbolic_range_eV": 0.0, "absorption_of_a_small_sphere_in_water_um2_per_um3": {"400 to 700 nm": 26, "700 to 1350 nm": 3.8}, "mean_interband_ε2_from_800_to_2500_nm": 45}, "structure": {"origin_choice": 2, "cell": {"a": 4.649, "c": 10.787}, "sites": [["Sr", "2c", 0.25, 0.25, 0.2594], ["Au", "2a", 0.75, 0.25, 0], ["Au", "2c", 0.25, 0.25, 0.6115], ["In", "2c", 0.25, 0.25, 0.8648], ["Ga", "2b", 0.75, 0.25, 0.5]], "relaxed_in": "r²SCAN", "starting_structure": "a calculated one from the Open Quantum Materials Database"}, "ground_state": {"method": "r²SCAN", "program": "dft", "energy_above_hull_meV_per_atom": 38, "magnetic_order": "none"}, "notes_on_the_results": {"notes": ["The free electrons' plasma energy is 5.07 eV (5.7 across c and 3.3 along c). The plasmon is given for light polarised across c, where the crystal conducts best. With the transitions between bands, the lowest plasmon lies at 11.05 eV, where that polarisation's ε₁ rises through zero and ε₂, with the free electrons' part, is 1.1. By axis, the lowest plasmons are: none under 8 eV across c and 3.39 eV (a zero at 0.30 eV is too damped) along c.", "Up to 8 eV, the mean ε₂ of the transitions between bands has local peaks of 100 at 0.5 eV and 6.0 at 4.7 eV. For light polarised across c, the ε₂ of the transitions between bands is already over 1 at 0.3 eV, the lowest energy that is looked at, so no onset is given. A clear window, in which it stays under 1 just above the plasmon, is looked for only where the plasmon lies under 5 eV.", "At 633 nm, depending on the polarisation, it reflects 74% across c and 68% along c, a contrast of 6 points.", "The absorption of a small sphere of it in water has no strong, clear peak between 0.5 and 5 eV, but rises to 77 μm² per μm³ by 5 eV. The sphere's plasmon needs ε₁ near −3.5 and a small ε₂.", "From 4.11 eV to 4.65 eV, ε₁ is negative for one polarisation and positive for another, and that is the widest of several such stretches. But to count as hyperbolic it has to be larger in size than ε₂ in both, and no such range is 0.05 eV wide. Within that stretch it comes nearest at 4.29 eV, where ε is −0.76 + 4.4i across c and 1.1 + 6.0i along c."]}, "run_times": {"this_property": ["r²SCAN single point with independent-particle optics (10 atoms, 256 k-points, 128-point k-mesh for the optics, 154 bands, k·p interpolation between the k-points): 1.9 min on 4 vCPUs (Intel Xeon)."]}}